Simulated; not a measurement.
{"formula": "HfSnO3", "space_group": "R-3", "property": "relaxed structure and formation energy", "method": {"name": "r²SCAN+rVV10", "program": "dft", "known_error": "On layered crystals in our tests, it missed measured formation enthalpies by 0.08 eV per atom and volumes by 1.9% on average. Its competing phases and elements may have used any of our builds. Put on one zero, their energies agreed within 0.13 meV per atom in nine of ten, but about one magnetic run in fifty ended in another state."}, "notes": ["A learned potential took the relaxation's first steps, and DFT finished it. No distortion of lower symmetry was looked for, except any that an order of spins or orbitals brings, so the crystal may be unstable against one.", "The values with spin–orbit coupling rest on a further run, with no atom moved. All the others leave it out.", "The hull is built from a list of measured and predicted phases of these elements, in the same method. Most of those were relaxed by a learned potential and then loosely by DFT, which in a few left the potential's cell as it was.", "In our tests the cohesive energies of 22 transition metals missed by 0.4 eV per atom on average, and a compound carries its elements' errors in proportion.", "The formation energy is relative to hcp Hf, grey Sn and O₂ molecules.", "The relaxed crystal is itself among the listed phases, one from the Materials Project.", "The gap in r²SCAN+rVV10 is typically 20 to 30% too narrow, by our tests."], "caution": "Some of these results are doubtful; see the notes after them.", "structure": {"cell": {"a": 5.376, "c": 20.384}, "sites": [["Hf", "6c", 0, 0, 0.1674], ["Sn", "6c", 0, 0, 0.3921], ["O", "18f", 0.0014, 0.3442, 0.5539]], "relaxed_in": "r²SCAN+rVV10", "before_relaxation": {"source": "a calculated one from the Materials Project", "space_group": "R-3", "cell": {"a": 5.45, "c": 20.28}, "sites": [["Hf", "6c", 0, 0, 0.167], ["Sn", "6c", 0, 0, 0.391], ["O", "18f", 0.0007, 0.3491, 0.5548]]}}, "values": {"formation_energy_eV_per_atom": -2.755, "energy_above_hull_meV_per_atom": 149, "cohesive_energy_eV_per_atom": 6.5, "band_gap_eV": 2.45, "gap_is_direct": false, "least_direct_gap_eV": 3.52, "density_g_per_cm3": 6.74, "volume_Å3_per_atom": 17.01, "magnetic_order": "none", "formation_energy_with_spin_orbit_eV_per_atom": -2.748, "band_gap_with_spin_orbit_eV": 2.43, "least_direct_gap_with_spin_orbit_eV": 3.4, "dimensions_of_bonding": 2, "is_polar": false, "nearest_neighbours_Å": {"Hf–O": 2.08, "Sn–O": 2.15}, "neighbours": {"Hf": "6 O at 2.08 Å [HfO₆ octahedron, angles 83 to 95°]", "Sn": "3 O at 2.15 Å [SnO₃ trigonal pyramid]", "O": "2 Hf at 2.08 Å and 1 Sn at 2.15 Å"}, "shortest_distances_of_other_pairs_Å": {"Hf–Hf": 3.1, "Hf–Sn": 3.8, "Sn–Sn": 3.92}, "lowest_mixture_of_other_formulas": [{"formula": "HfO2", "space_group": "P2_1/c", "share_of_atoms": 0.6, "formation_energy_eV_per_atom": -3.864, "structure_is_from": "the Materials Project"}, {"formula": "SnO2", "space_group": "P4_2/mnm", "share_of_atoms": 0.3, "formation_energy_eV_per_atom": -1.953, "structure_is_from": "the Materials Project"}, {"formula": "Sn", "share_of_atoms": 0.1}], "energy_above_that_mixture_meV_per_atom": 149}, "notes_on_the_results": {"notes": ["Through its 6 O, Hf shares edges with 3 Hf, and corners with 6 Sn. Through its 3 O, Sn shares corners with 6 Hf.", "The strongest bonds, judged by their lengths, form layers, and the shortest contact between those is Sn–O at 3.92 Å.", "Learned potentials relaxed some other structures of this formula and put them higher, and DFT didn't calculate them, so one may still be lower. The nearest are in space groups Pnma and Pm-3m, and are estimated to lie about 55 and 165 meV per atom higher.", "No moments survive from a start with parallel spins.", "The band gap is indirect, from Γ to a point near k = (0.33, 0.25, 0.13). The least direct gap lies at Γ. Here k is in the reciprocal axes of the conventional cell."]}, "run_times": {"relaxation_and_ground_state": ["The learned potential PET-MAD, first guess at the structure, which DFT may not use (10 atoms): 15 s on 4 vCPUs (AMD EPYC).", "r²SCAN+rVV10 single point, 2 runs (10 atoms): 8 s (49 k-points) and 12 s (81 k-points, spin-polarised) on 4 vCPUs (AMD EPYC).", "r²SCAN+rVV10 relaxation, 2 runs (10 atoms): 7 s (81 k-points, 7 steps) and 9 s (245 k-points, 2 steps) on 16 vCPUs (AMD EPYC).", "r²SCAN+rVV10 single point with band energies, 3 runs (10 atoms, 81 k-points): from 9 s (bands at 15 k-points) to 15 s (bands at 69 k-points) on 4 vCPUs (AMD EPYC), summing to 35 s.", "r²SCAN+rVV10+SOC single point with band energies (10 atoms, 49 k-points, bands at 11 k-points): 7 s on 16 vCPUs (AMD EPYC).", "Together these used 11 vCPU-minutes."]}}